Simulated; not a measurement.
{"formula": "La2AsH3", "space_group": "C2/m", "property": "spin–orbit splittings at the band edges", "method": {"name": "r²SCAN with spin–orbit coupling", "program": "dft", "known_error": "In our tests on 11 semiconductors with no atom heavier than tellurium, r²SCAN's split-off energies were typically 5% under the measured ones (in Carrier and Wei, arXiv:cond-mat/0403409), while its gaps are usually too narrow, and its spin splittings have had only one test against measurement (Sakano et al., arXiv:1205.3005)."}, "notes": ["The bands, and so the gap, were made self-consistent with spin–orbit coupling, with no atom moved.", "The crystal has an inversion, which with time reversal keeps every level twofold, so no band's spins are split.", "Coordinates of k are in the reciprocal axes of the conventional cell.", "The remaining notes are on the crystal's structure and ground state.", "The gap in r²SCAN is typically 20 to 30% too narrow, by our tests."], "values": {"r²SCAN_gap_without_the_coupling_eV": 1.28, "r²SCAN_gap_with_the_coupling_eV": 1.26, "valence_top_at": "near k = (0.01, 0.09, 0.01)", "conduction_bottom_at": "zone-boundary point k = (1, 0, −0.5)", "valence_spin_splitting_meV": 0, "valence_spin_splitting_coefficient_α_eV_Å": 0, "conduction_spin_splitting_meV": 0, "conduction_spin_splitting_coefficient_α_eV_Å": 0}, "structure": {"cell": {"a": 15.403, "b": 4.034, "c": 7.387, "beta": 115.89}, "sites": [["La", "4i", 0.0255, 0, 0.2541], ["La", "4i", 0.2903, 0, 0.2912], ["As", "4i", 0.369, 0, 0.9573], ["H", "4i", 0.0956, 0, 0.6228], ["H", "4i", 0.1941, 0, 0.4807], ["H", "4i", 0.4353, 0, 0.581]], "relaxed_in": "r²SCAN", "starting_structure": "a guess, made by putting other elements into a known structure and scaling its cell"}, "ground_state": {"method": "r²SCAN", "program": "dft", "energy_above_hull_meV_per_atom": 57, "magnetic_order": "none"}, "notes_on_the_results": {"notes": ["Without the coupling, neither edge is a threefold level that lies clear of the other bands, so no split-off energy is given.", "The remaining notes are on the crystal's structure and ground state.", "The crystal lies 57 meV per atom above another structure of this formula, one from our own calculations in space group P-3m1."]}, "run_times": {"this_property": ["r²SCAN+SOC single point with band energies (12 atoms, 48 k-points, with a search for the band edges over many further k-points): 20 s on 16 vCPUs (Intel Xeon)."]}}